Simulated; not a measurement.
{"formula": "YCoGa2", "space_group": "Cmmm", "property": "relaxed structure and formation energy", "method": {"name": "r²SCAN", "program": "dft", "known_error": "On magnetic metals in our tests, it missed measured formation enthalpies by 0.08 eV per atom and volumes by 2% on average. Its competing phases and elements may have used any of our builds. Put on one zero, their energies agreed within 0.13 meV per atom in nine of ten, but about one magnetic run in fifty ended in another state."}, "notes": ["A learned potential took the relaxation's first steps, and DFT finished it. No distortion of lower symmetry was looked for, except any that an order of spins or orbitals brings, so the crystal may be unstable against one.", "The hull is built from a list of measured and predicted phases of these elements, in the same method. Most of those were relaxed by a learned potential and then loosely by DFT, which in a few left the potential's cell as it was.", "In our tests the cohesive energies of 22 transition metals missed by 0.4 eV per atom on average, and a compound carries its elements' errors in proportion.", "The states at the Fermi level are averaged over about 0.1 eV.", "A label such as Ga1 counts that element's sites, in the structure's order.", "The formation energy is relative to hcp Y (ferromagnetic in r²SCAN, unlike the real metal; the moments lower that metal by about 40 meV per Y atom), ferromagnetic fcc Co (lower in r²SCAN than its usual form) and α-Ga.", "r²SCAN puts the magnetic metals Cr, Fe and Co too low in energy beside many of their compounds, so one that has been made can seem unstable, most of all where that element is among its competing phases. In our tests, the formation energies of CoSb, Co₂P, Zr₂Co, HfCo₂, FeGe, FeSi and Cr₃Si lay about 0.1 to 0.2 eV per atom above measured ones, but those of Pt's alloys with Cr or Fe (CrPt₃, FePt, FePt₃ and Fe₃Pt) lay about as far below.", "r²SCAN can give a metal moments that are too large, or that the real one lacks, and can choose the wrong order."], "structure": {"cell": {"a": 4.06, "b": 17.631, "c": 4.006}, "sites": [["Y", "4i", 0, 0.3549, 0], ["Co", "4j", 0, 0.0736, 0.5], ["Ga", "2a", 0, 0, 0], ["Ga", "2c", 0.5, 0, 0.5], ["Ga", "4j", 0, 0.2087, 0.5]], "relaxed_in": "r²SCAN", "before_relaxation": {"source": "a calculated one, made by putting other elements into a structure from the Materials Project or the Crystallography Open Database and relaxing it with the learned potential PET-OMat", "space_group": "Cmmm", "cell": {"a": 4.077, "b": 17.75, "c": 3.995}, "sites": [["Y", "4i", 0, 0.3572, 0], ["Co", "4j", 0, 0.0742, 0.5], ["Ga", "2a", 0, 0, 0], ["Ga", "2c", 0.5, 0, 0.5], ["Ga", "4j", 0, 0.2078, 0.5]]}}, "values": {"formation_energy_eV_per_atom": -0.545, "energy_above_hull_meV_per_atom": 35, "cohesive_energy_eV_per_atom": 4.18, "band_gap_eV": 0.0, "states_at_fermi_level_per_eV_per_atom": 0.48, "unenhanced_sommerfeld_coefficient_mJ_per_K2_per_mol_of_atoms": 1.12, "density_g_per_cm3": 6.65, "volume_Å3_per_atom": 17.92, "magnetic_order": "antiferromagnetic", "kind_of_order_is_decided_in_this_method": true, "net_moment_μB_per_formula_unit": 0.0, "dimensions_of_bonding": 3, "is_polar": false, "nearest_neighbours_Å": {"Co–Ga": 2.38, "Y–Ga": 3.06}, "neighbours": {"Y": "10 Ga at 3.06 to 3.27 Å and 4 Co at 3.12 Å", "Co": "5 Ga (1 at 2.38, 2 at 2.39 and 2 at 2.41 Å), 1 Co at 2.60 Å and 4 Y at 3.12 Å", "Ga1": "4 Co at 2.39 Å, 4 Ga at 2.85 Å and 4 Y at 3.27 Å", "Ga2": "4 Co at 2.41 Å, 4 Ga at 2.85 Å and 4 Y at 3.25 Å", "Ga3": "1 Co at 2.38 Å, 2 Ga at 2.50 Å and 6 Y (4 at 3.06 and 2 at 3.26 Å)"}, "lowest_mixture_of_other_formulas": [{"formula": "YGa2", "space_group": "P6/mmm", "share_of_atoms": 0.75, "formation_energy_eV_per_atom": -0.773, "structure_is_from": "the Materials Project"}, {"formula": "Co", "share_of_atoms": 0.25}], "energy_above_that_mixture_meV_per_atom": 35}, "notes_on_the_results": {"notes": ["Another structure of this formula, one built by analogy with a form of YCoAl₂, in space group Cmcm, lies 43 meV per atom above the crystal.", "The relaxed crystal is itself among the listed phases, one built by analogy with a form of GdCoGa₂."]}, "run_times": {"relaxation_and_ground_state": ["r²SCAN single point, 9 runs (8 atoms): from 10 s (270 k-points, light settings) to 30 s (280 k-points, spin-polarised, light settings) on 4 vCPUs (Intel Xeon), summing to 2.6 min.", "r²SCAN single point, 11 runs (16 atoms, spin-polarised): from 7 s (120 k-points, light settings) to 47 s (288 k-points) on 16 vCPUs, summing to 3.8 min.", "r²SCAN relaxation, 6 runs: from 11 s (8 atoms, 576 k-points, 5 steps) to 40 s (16 atoms, 147 k-points, spin-polarised, 6 steps) on 16 vCPUs (Intel Xeon), summing to 2.4 min.", "r²SCAN single point with band energies (16 atoms, 288 k-points, bands at 219 k-points, spin-polarised): 2.0 min on 16 vCPUs (Intel Xeon).", "Together these used 2.4 vCPU-hours."]}}